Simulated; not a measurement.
{"formula": "Cr2Ti6O15", "space_group": "P-1", "property": "effective masses", "method": {"name": "r²SCAN+U without spin–orbit coupling or phonons, as the bare bands' conductivity masses, averaged over each edge's carriers at 300 K", "program": "The DFT code and BoltzTraP2 26.3.1"}, "notes": ["A carrier's mass is the harmonic mean over directions.", "The distance to the next band is the least at one k-point, among the states within 0.1 eV of the edge.", "The moments are held in their order, which a real crystal may have lost at 300 K. Another order, even of nearly the same energy, can halve or double a heavy mass.", "Values are capped at 50 mₑ. A heavier mass is only rough, and the interpolation's noise can make it far too light.", "These masses can depend strongly on the U, and with the same U two codes differed by a quarter in one of our tests. Real carriers in such a crystal may hop as small polarons, which are left out.", "The remaining notes are on the crystal's structure and ground state.", "In our tests on oxides, the gap in r²SCAN with a U missed measured ones by 0.5 eV on average, and was about as often too wide as too narrow.", "r²SCAN+U can choose the wrong magnetic order, or give one to a crystal that really has none."], "caution": "Some of these results are doubtful; see the notes after them.", "values": {"electron_mass_mₑ": 2.2, "electron_masses_by_direction_mₑ": {"at 9° from b": 0.89, "at 9° from a": 4.5, "normal to the ab plane": "over 50"}, "electron_density_of_states_mass_mₑ": 4.2, "effective_density_of_conduction_states_at_300_K_per_cm3": 2.2e+20, "distance_to_the_next_conduction_band_of_its_spin_eV": 0.0, "hole_mass_mₑ": 26, "hole_masses_by_direction_mₑ": {"along b": 9.2, "at 17° from the normal to the bc plane": "over 50", "at 5° from the normal to the ab plane": "over 50"}, "hole_density_of_states_mass_mₑ": 9.7, "effective_density_of_valence_states_at_300_K_per_cm3": 7.6e+20, "distance_to_the_next_valence_band_of_its_spin_eV": 0.24}, "structure": {"cell": {"a": 5.465, "b": 7.156, "c": 13.34, "alpha": 100.53, "beta": 97.27, "gamma": 108.55}, "sites": [["Cr", "2i", 0.2017, 0.2151, 0.0414], ["Cr", "2i", 0.2122, 0.7134, 0.0397], ["Ti", "2i", 0.1465, 0.9619, 0.8215], ["Ti", "2i", 0.1647, 0.4732, 0.8315], ["Ti", "2i", 0.1644, 0.6003, 0.4318], ["Ti", "2i", 0.1772, 0.1056, 0.4382], ["Ti", "2i", 0.4952, 0.6906, 0.6977], ["Ti", "2i", 0.4966, 0.1864, 0.7001], ["O", "2i", 0.0715, 0.8475, 0.4767], ["O", "2i", 0.0833, 0.2352, 0.8918], ["O", "2i", 0.0856, 0.4518, 0.0821], ["O", "2i", 0.1234, 0.0201, 0.6877], ["O", "2i", 0.1443, 0.6438, 0.2903], ["O", "2i", 0.1918, 0.9423, 0.9726], ["O", "2i", 0.1944, 0.5677, 0.5747], ["O", "2i", 0.2206, 0.1768, 0.1825], ["O", "2i", 0.2348, 0.7317, 0.7796], ["O", "2i", 0.2656, 0.3595, 0.3906], ["O", "2i", 0.4, 0.4357, 0.7429], ["O", "2i", 0.4166, 0.0566, 0.3478], ["O", "2i", 0.4283, 0.6369, 0.948], ["O", "2i", 0.468, 0.2256, 0.5561], ["O", "2i", 0.4892, 0.8515, 0.1619]], "relaxed_in": "r²SCAN+U (U = 1 eV on Cr and 1.4 eV on Ti)", "starting_structure": "a calculated one from the Open Quantum Materials Database"}, "ground_state": {"method": "r²SCAN+U", "program": "dft", "energy_above_hull_meV_per_atom": 25, "magnetic_order": "antiferromagnetic"}, "notes_on_the_results": {"notes": ["Electrons: 0.89 mₑ at 9° from b, 4.52 at 9° from a and 650 normal to the ab plane, with a harmonic mean of 2.22. Their density-of-states mass, with all bands and valleys, is 4.21 mₑ. At the edge's own wavevector, the next band of its spin lies 0.03 eV higher. Among the states within 0.1 eV of the edge, that vertical distance falls to zero.", "Holes: 9.25 mₑ along b, 170 at 17° from the normal to the bc plane and 300 at 5° from the normal to the ab plane, with a harmonic mean of 25.6. Their density-of-states mass, with all bands and valleys, is 9.69 mₑ. At the edge's own wavevector, the next band of its spin lies 0.39 eV lower. Among the states within 0.1 eV of the edge, that vertical distance falls to about 0.24 eV.", "The magnetic cell is twice as large as the crystal's primitive cell. That folds the bands, so the next band can be the same one, brought from another wavevector."], "on_the_method": {"known_error": "We have no test on magnets or on bands as narrow as its holes', whose masses depend strongly on the functional and the U, and whose real carriers often hop as small polarons."}}, "run_times": {"this_property": ["r²SCAN+U single point with band energies, 11 runs (92 atoms, 60 k-points, spin-polarised): from 4.7 min (bands at 37 k-points) to 11 min (bands at 133 k-points) on 16 vCPUs, summing to 83 min.", "BoltzTraP2, band interpolation and Boltzmann transport (92 atoms, 40 bands, 523 irreducible k-points): 10 s on 4 vCPUs (Intel Xeon).", "Together these used 22 vCPU-hours."]}}